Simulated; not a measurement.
{"formula": "La2Pd3CuSb4", "space_group": "P-4m2", "property": "Bader charges", "method": {"name": "r²SCAN, with Bader's analysis of the density", "program": "our DFT code", "known_error": "In our tests on over 100 crystals, our DFT code's and VASP's mean charges of an element differed by 0.01 e in the median, and by about 0.3 e at most, in perchlorates, where our DFT code's match a calculation with all the electrons."}, "notes": ["Sites are numbered by element in the order of the structure's list, and are given only where an element's atoms differ by 0.05 e or more.", "A Bader charge is not an oxidation state: in a salt it's usually smaller, and in an alloy it also counts how the atoms share the space.", "Our own script averages the atoms' charges, and gives any maximum of the density on a bond between two like atoms of a non-metal or metalloid to those atoms.", "Electrons between the atoms, as in an electride, count as an atom's unless the density has a maximum there.", "The values leave out spin–orbit coupling."], "structure": {"cell": {"a": 4.623, "c": 10.642}, "sites": [["La", "2g", 0, 0.5, 0.2386], ["Pd", "1a", 0, 0, 0], ["Pd", "2g", 0, 0.5, 0.628], ["Cu", "1b", 0.5, 0.5, 0], ["Sb", "1c", 0.5, 0.5, 0.5], ["Sb", "1d", 0, 0, 0.5], ["Sb", "2g", 0, 0.5, 0.8738]], "relaxed_in": "r²SCAN", "starting_structure": "a calculated one from the Alexandria database"}, "values": {"mean_charges_e": {"La": 1.6, "Pd": -0.76, "Cu": -0.11, "Sb": -0.21}, "charges_of_unlike_sites_e": {"Pd1": -0.7, "Pd2": -0.79, "Sb1": -0.02, "Sb2": -0.01, "Sb3": -0.4}, "mean_basin_volumes_Å3": {"La": 23.6, "Pd": 21.3, "Cu": 15.9, "Sb": 25.1}}, "ground_state": {"method": "r²SCAN", "program": "our DFT code", "energy_above_hull_meV_per_atom": 20, "magnetic_order": "none"}, "run_times": {"this_property": ["Our DFT code, r²SCAN single point with Bader charges (10 atoms, 384 k-points): 55 s on 4 vCPUs (AMD EPYC)."]}}